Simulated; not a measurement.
{"formula": "TiW4Si10", "space_group": "I4/mmm", "property": "optical response and colour of a metal", "method": {"name": "r²SCAN", "program": "dft", "known_error": "In our tests on 21 metals, its reflectance near 633 nm missed the measured one by 4 percentage points in the median, but by 19 to 28 in copper, TiN and AuAl₂, and in an earlier test by 38 in VN."}, "notes": ["The spectrum is that of independent particles, without local fields or spin–orbit coupling. The free electrons' damping isn't calculated, but taken as 0.1 eV. The transitions between bands are smeared by 0.1 eV, and their lifetimes, which would smooth peaks and dips, are left out.", "A reflectance is a flat surface's at normal incidence, and the colour is that of its mirror reflection in daylight. They and ε are means over polarisations. The film is free-standing and has that mean ε, and the sunlight is AM1.5G. The sphere is far smaller than the wavelength, and a value for a range is a mean over photon energy.", "The lowest plasmon is taken as the first energy at which ε₁ rises through zero with an ε₂ under 2, or under 5 if that zero is sharp."], "structure": {"cell": {"a": 3.204, "c": 39.471}, "sites": [["Ti", "2a", 0, 0, 0], ["W", "4e", 0, 0, 0.2005], ["W", "4e", 0, 0, 0.3985], ["Si", "4e", 0, 0, 0.0675], ["Si", "4e", 0, 0, 0.1338], ["Si", "4e", 0, 0, 0.2668], ["Si", "4e", 0, 0, 0.3324], ["Si", "4e", 0, 0, 0.4654]], "relaxed_in": "r²SCAN", "starting_structure": "a calculated one, made by putting other elements into a structure from the Materials Project or the Crystallography Open Database and relaxing it with the learned potential PET-OMat"}, "values": {"unscreened_plasma_energy_of_free_electrons_eV": 3.1, "least_unscreened_plasma_energy_over_polarisations_eV": 1.28, "polarisation_of_plasmon_and_onset": "across c", "lowest_plasmon_eV": null, "interband_onset_eV": null, "reflectance_percent": {"450 nm": 49, "550 nm": 45, "633 nm": 43, "650 nm": 43}, "permittivity_at_633_nm": {"ε1": 18, "ε2": 13}, "interband_ε2": {"0.5 eV": 17, "0.75 eV": 19, "1 eV": 17, "1.25 eV": 15, "1.5 eV": 12, "2 eV": 13, "3 eV": 20, "5 eV": 23}, "colour_CIELAB": {"L*": 73, "a*": -1, "b*": -4, "C*": 4}, "sunlight_absorbed_by_an_opaque_piece_percent": 54, "daylight_through_a_10_nm_film_percent": 24, "width_of_hyperbolic_range_eV": 0.0, "absorption_of_a_small_sphere_in_water_um2_per_um3": {"400 to 700 nm": 5.8, "700 to 1350 nm": 4.0}, "mean_interband_ε2_from_800_to_2500_nm": 16}, "ground_state": {"method": "r²SCAN", "program": "dft", "energy_above_hull_meV_per_atom": 30, "magnetic_order": "none"}, "notes_on_the_results": {"notes": ["The free electrons' plasma energy is 3.10 eV (3.7 across c and 1.3 along c). The plasmon is given for light polarised across c, where the crystal conducts best. That polarisation's ε₁ first rises through zero at 0.72 eV, but with an ε₂ of 15 that is too damped to count as a plasmon. That polarisation has no plasmon up to 21 eV.", "Up to 8 eV, the mean ε₂ of the transitions between bands has a local peak of 25 at 5.4 eV. For light polarised across c, the ε₂ of the transitions between bands is already over 1 at 0.3 eV, the lowest energy that is looked at, so no onset is given.", "At 633 nm, by axis, ε is 14 + 10i across c and 25 + 19i along c. Depending on the polarisation, it reflects 40% across c and 50% along c, a contrast of 11 points by the unrounded values.", "The absorption of a small sphere of it in water has no strong, clear peak between 0.5 and 5 eV, but rises to 21 μm² per μm³ by 5 eV. The sphere's plasmon needs ε₁ near −3.5 and a small ε₂.", "From 0.3 eV, the lowest energy that is looked at, to 0.72 eV, ε₁ is negative for one polarisation and positive for another, and that is the widest of several such stretches. But to count as hyperbolic it has to be larger in size than ε₂ in both, and no such range is 0.05 eV wide. Within that stretch it comes nearest at 0.51 eV, where ε is −21 + 21i across c and 30 + 30i along c."]}, "run_times": {"this_property": ["r²SCAN single point with independent-particle optics (15 atoms, 400 k-points, 100-point k-mesh for the optics, 144 bands, k·p interpolation between the k-points): 97 s on 4 vCPUs (AMD EPYC)."]}}